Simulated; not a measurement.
{"formula": "HfTa4Fe5", "space_group": "P4/mmm", "property": "relaxed structure and formation energy", "method": {"name": "r²SCAN", "program": "our DFT code", "known_error": "On magnetic metals in our tests, it missed measured formation enthalpies by 0.08 eV per atom and volumes by 2% on average. Its competing phases and elements may have used any of our builds. Put on one zero, their energies agreed within 0.13 meV per atom in nine of ten, but about one magnetic run in fifty ended in another state."}, "notes": ["A learned potential took the relaxation's first steps, and DFT finished it. No distortion of lower symmetry was looked for, except any that an order of spins or orbitals brings, so the crystal may be unstable against one.", "The values with spin–orbit coupling rest on a further run, with no atom moved and the spins started along c. All the others leave it out. In our tests on six compounds, our DFT code and VASP differed by 0.01 eV per atom on average in the coupling's effect on the formation energy.", "The hull is built from a list of measured and predicted phases of these elements, in the same method. Most of those were relaxed by a learned potential and then loosely by DFT, which in a few left the potential's cell as it was.", "In our tests the cohesive energies of 22 transition metals missed by 0.4 eV per atom on average, and a compound carries its elements' errors in proportion.", "The states at the Fermi level are averaged over about 0.1 eV.", "A label such as Ta1 counts that element's sites, in the structure's order.", "The formation energy is relative to hcp Hf, bcc Ta and ferromagnetic bcc Fe.", "Our list of phases has no other structure of this formula, so none was compared.", "r²SCAN puts the magnetic metals Cr, Fe and Co too low in energy beside many of their compounds, so one that has been made can seem unstable, most of all where that element is among its competing phases. In our tests, the formation energies of CoSb, Co₂P, Zr₂Co, HfCo₂, FeGe, FeSi and Cr₃Si lay about 0.1 to 0.2 eV per atom above measured ones, but those of Pt's alloys with Cr or Fe (CrPt₃, FePt, FePt₃ and Fe₃Pt) lay about as far below.", "r²SCAN can give a metal moments that are too large, or that the real one lacks, and can choose the wrong order."], "structure": {"cell": {"a": 3.075, "c": 15.426}, "sites": [["Hf", "1a", 0, 0, 0], ["Ta", "2g", 0, 0, 0.2025], ["Ta", "2g", 0, 0, 0.4011], ["Fe", "1d", 0.5, 0.5, 0.5], ["Fe", "2h", 0.5, 0.5, 0.1086], ["Fe", "2h", 0.5, 0.5, 0.3031]], "relaxed_in": "r²SCAN", "before_relaxation": {"source": "a calculated one from the Alexandria database", "space_group": "P4/mmm", "cell": {"a": 3.074, "c": 15.444}, "sites": [["Hf", "1a", 0, 0, 0], ["Ta", "2g", 0, 0, 0.2026], ["Ta", "2g", 0, 0, 0.4011], ["Fe", "1d", 0.5, 0.5, 0.5], ["Fe", "2h", 0.5, 0.5, 0.1073], ["Fe", "2h", 0.5, 0.5, 0.3024]]}}, "values": {"formation_energy_eV_per_atom": -0.064, "energy_above_hull_meV_per_atom": 71, "cohesive_energy_eV_per_atom": 6.22, "band_gap_eV": 0.0, "states_at_fermi_level_per_eV_per_atom": 0.6, "unenhanced_sommerfeld_coefficient_mJ_per_K2_per_mol_of_atoms": 1.4, "density_g_per_cm3": 13.45, "volume_Å3_per_atom": 14.58, "magnetic_order": "ferromagnetic", "kind_of_order_is_decided_in_this_method": true, "net_moment_μB_per_formula_unit": 4.07, "formation_energy_with_spin_orbit_eV_per_atom": -0.078, "band_gap_with_spin_orbit_eV": 0.0, "states_at_fermi_level_with_spin_orbit_per_eV_per_atom": 0.58, "dimensions_of_bonding": 3, "is_polar": false, "nearest_neighbours_Å": {"Ta–Fe": 2.61, "Hf–Fe": 2.74}, "neighbours": {"Hf": "8 Fe at 2.74 Å, 4 Hf at 3.07 Å and 2 Ta at 3.12 Å", "Ta1": "8 Fe (4 at 2.61 and 4 at 2.67 Å), 5 Ta (1 at 3.06 and 4 at 3.07 Å) and 1 Hf at 3.12 Å", "Ta2": "8 Fe (4 at 2.65 and 4 at 2.66 Å) and 6 Ta (1 at 3.05, 1 at 3.06 and 4 at 3.07 Å)", "Fe1": "8 Ta at 2.66 Å and 6 Fe (2 at 3.04 and 4 at 3.07 Å)", "Fe2": "4 Ta at 2.61 Å, 4 Hf at 2.74 Å and 5 Fe (1 at 3.00 and 4 at 3.07 Å)", "Fe3": "8 Ta (4 at 2.65 and 4 at 2.67 Å) and 6 Fe (1 at 3.00, 1 at 3.04 and 4 at 3.07 Å)"}, "lowest_mixture_of_other_formulas": [{"formula": "Ta7Fe6", "space_group": "R-3m", "share_of_atoms": 0.65, "formation_energy_eV_per_atom": -0.089, "structure_is_from": "the Materials Project"}, {"formula": "HfFe2", "space_group": "Fd-3m", "share_of_atoms": 0.3, "formation_energy_eV_per_atom": -0.256, "structure_is_from": "the Materials Project"}, {"formula": "Ta", "space_group": "P-42_1m", "share_of_atoms": 0.05, "formation_energy_eV_per_atom": -0.01, "lies_below_the_elements_reference": true, "structure_is_from": "the Materials Project"}], "energy_above_that_mixture_meV_per_atom": 71}, "run_times": {"relaxation_and_ground_state": ["The learned potential PET-OMat, first guess at the structure, which DFT may not use (10 atoms): 7 s on 4 vCPUs (AMD EPYC).", "Our DFT code, r²SCAN single point, 3 runs (10 atoms, spin-polarised): from 26 s (64 k-points) to 62 s (256 k-points, light settings) on 4 vCPUs (AMD EPYC), summing to 2.2 min.", "Our DFT code, r²SCAN single point, 3 runs (20 atoms, 128 k-points, spin-polarised, light settings): 19 to 29 s each on 16 vCPUs (AMD EPYC), summing to 68 s.", "Our DFT code, r²SCAN relaxation, 7 runs (spin-polarised): from 17 s (10 atoms, 288 k-points, 5 steps) to 82 s (20 atoms, 288 k-points, 4 steps) on 16 vCPUs (AMD EPYC), summing to 3.9 min.", "Our DFT code, r²SCAN single point, 11 runs (10 atoms): from 12 s (256 k-points, light settings) to 52 s (576 k-points, spin-polarised) on 4 vCPUs (AMD EPYC), summing to 5.3 min.", "Our DFT code, r²SCAN single point, 22 runs (spin-polarised): from 14 s (20 atoms, 128 k-points, light settings) to 66 s (20 atoms, 288 k-points) on 16 vCPUs (AMD EPYC), summing to 8.5 min.", "Our DFT code, r²SCAN single point with band energies (10 atoms, 576 k-points, bands at 162 k-points, spin-polarised): 22 s on 16 vCPUs (AMD EPYC).", "Our DFT code, r²SCAN single point with density of states (10 atoms, 162 k-points, 1,296-point k-mesh for the density of states, spin-polarised): 19 s on 16 vCPUs (AMD EPYC).", "Our DFT code, r²SCAN+SOC single point with density of states (10 atoms, 162 k-points, 1,296-point k-mesh for the density of states): 25 s on 16 vCPUs (AMD EPYC).", "Together these used 4.4 vCPU-hours."]}}